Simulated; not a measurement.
{"material": "amorphous SiO₂/largely crystalline HfO₂ with an oxide layer of 75% In and 25% Lu", "family": "dipole layers between amorphous silica and largely crystalline hafnia", "design": {"dopant": "In", "codopant": "Lu", "share": 25}, "added_cations_1e14_per_cm2": {"In": 5.44, "Lu": 1.81}, "method": "Learned potentials made this structure. NEP89 quenched the two films, and PET-MAD relaxed them, and then, with every mass set to 25 u, melted the middle of the stack at 5000 K, held it at 3200 K for 4.5 ps, cooled it to 1400 K in 9 ps and then to 100 K, and relaxed it. r²SCAN at 500 eV (PAW, Γ point, dipole correction) then relaxed it for up to 12 steps, towards 0.12 eV/Å. Atoms tagged 0 stayed where the potentials put them, and those tagged 2 moved as one body. The undoped stacks' and crystalline oxides' values were calculated beforehand in the DFT code, with the same PAW files. A threshold shift is the vacuum step of a blank, which is the same stack with a layer of HfO₂, less this stack's.", "check_against_measurements": "This method missed its check: for six elements, differences between mean shifts were 0.32 V off, where 0.25 was allowed and predicting no change gives 0.44. That supports a large change's direction, and not its size. The other quantities are unchecked. No measured shift was compared for In. No measured shift was compared for Lu.", "limits": "There is no silicon channel, gate metal or fixed charge, and the layer was put at the interface by hand. The potentials have no explicit long-range electrostatics. PET-MAD's energies favour large dipoles more than r²SCAN's do, so it probably exaggerates differences between layers. The slab's free faces can set its gap. The melt's height is fixed by an assumed volume for each oxide, which the added thickness mostly repeats.", "note": "This is one small glass. Its step scatters from glass to glass by 0.6 to 1.2 V, depending on the layer, so only the mean of many is a prediction. A state's shares are as the DFT code divides it among the atoms, and another division would give other shares.", "zero_of_the_shifts": "The blank only adds HfO₂ to HfO₂, which should shift nothing, yet its vacuum step lies 0.26 ± 0.05 V from that of the stack with no layer, for an unknown cause. So the zero of these shifts is unsure by about that much, and those from the blank were mostly more negative than the measured ones. This layer's mean shift is negative from the blank and positive from the stack with no layer, so the calculation doesn't show which way it moves a threshold.", "threshold_shift_of_all_cells_V": {"mean": -0.205, "standard_error": 0.072, "cells": 127, "mean_from_the_stack_with_no_layer": 0.057}, "r2SCAN": {"vacuum_step_hafnia_less_silica_eV": -1.128, "slab_gap_eV": 3.406, "highest_filled_state_shares": {"O": 0.95, "Si": 0.02, "Hf": 0.0, "In": 0.02, "Lu": 0.0}, "lowest_empty_state_shares": {"O": 0.56, "Si": 0.03, "Hf": 0.06, "In": 0.32, "Lu": 0.03}, "threshold_shift_V": -0.289, "largest_force_left_eV_per_angstrom": 0.06, "dopants": {"In": {"effective_coordination_number": 4.6, "oxygen_bond_angstrom": 2.118, "share_of_its_oxygens_on_Si": 0.48, "share_of_its_oxygens_on_Hf": 0.61}, "Lu": {"effective_coordination_number": 4.48, "oxygen_bond_angstrom": 2.185, "share_of_its_oxygens_on_Si": 0.56, "share_of_its_oxygens_on_Hf": 0.44}}, "Si_O_Si_bridges": 39, "oxygens_on_one_Si": 18, "O_O_bonds": 0}, "structure_from_the_learned_potentials": {"cell_angstrom": [10.5, 10.5, 29.0], "elements": "O O O O O O Si O O O O O Si Si O O Si O O Si O O Si Si O O O Si O Si Si O O O O O Si O O O Si O O Si Si Si O Si Si Si Si Si O O Si Si O O O O O Si O O Si O O O O O O O Hf O Hf Hf O Hf Hf Hf O Hf O O O O O O O Hf Hf O Hf Hf O O O O Hf O O O Hf O O O O Hf O O O O O Hf O O O Hf Hf Hf O Hf O O O Hf Hf O O O O O O O O O O Hf Hf O O O Hf O O O In In In In O O O Lu In O Lu O O O O O In O", "tags": "11011101000011110100001111110101011001101010001011111001111110011000000121112121222212212121211121221121211211122111211112222122112212222121112211111111111111111111", "positions_angstrom": [[8.588, 4.613, 10.894], [3.69, 6.496, 13.802], [5.738, 10.232, 6.319], [3.313, 7.016, 18.165], [1.675, 4.221, 19.993], [4.546, 1.993, 10.305], [6.43, 6.566, 7.547], [0.051, 6.185, 11.824], [1.25, 0.537, 7.432], [0.655, 1.933, 5.312], [3.642, 8.702, 6.757], [6.142, 5.999, 9.069], [4.218, 5.362, 12.696], [5.19, 6.897, 10.037], [10.078, 1.258, 9.079], [4.87, 1.516, 12.929], [0.728, 7.141, 7.948], [2.197, 1.866, 9.498], [9.621, 7.134, 5.402], [8.644, 1.46, 8.286], [10.139, 5.967, 7.706], [3.02, 0.403, 5.639], [5.782, 8.795, 16.289], [10.114, 2.104, 13.399], [6.205, 0.24, 11.039], [9.252, 2.437, 12.063], [9.9, 8.676, 11.496], [8.707, 8.321, 12.573], [0.461, 9.756, 5.206], [6.038, 9.268, 11.654], [0.999, 1.764, 8.469], [4.616, 8.974, 12.392], [2.16, 6.698, 7.296], [0.84, 7.382, 9.547], [4.618, 6.12, 11.304], [4.944, 6.432, 6.833], [1.363, 0.512, 5.816], [7.992, 2.449, 9.433], [2.491, 10.077, 13.344], [7.773, 0.113, 8.06], [3.526, 0.936, 9.63], [8.379, 9.39, 5.89], [5.606, 4.889, 13.466], [7.14, 9.61, 6.947], [4.124, 10.233, 6.696], [3.674, 7.267, 7.468], [3.165, 4.223, 12.376], [10.28, 2.947, 6.296], [0.594, 7.569, 11.129], [8.74, 0.531, 18.9], [3.042, 9.333, 12.038], [8.187, 3.046, 10.954], [8.819, 4.882, 13.555], [0.056, 8.493, 7.353], [9.87, 8.713, 5.9], [5.601, 1.68, 11.505], [9.52, 0.674, 13.973], [2.02, 8.082, 11.742], [5.71, 10.391, 16.032], [7.315, 1.058, 18.288], [1.732, 5.282, 16.295], [9.252, 5.818, 6.349], [8.962, 2.128, 6.834], [6.115, 8.165, 10.491], [9.035, 5.568, 12.138], [9.746, 4.379, 5.706], [3.961, 7.389, 9.063], [6.796, 8.162, 7.61], [7.65, 5.815, 6.755], [4.055, 0.388, 8.19], [0.745, 3.134, 7.612], [3.15, 10.237, 10.668], [5.206, 6.64, 22.263], [0.002, 4.301, 17.984], [5.32, 0.32, 18.418], [8.739, 5.465, 18.38], [5.205, 2.756, 23.737], [6.832, 8.064, 19.664], [3.455, 4.052, 23.367], [1.475, 3.134, 16.1], [1.706, 2.756, 23.739], [6.957, 9.303, 23.364], [10.456, 0.273, 21.978], [6.955, 2.802, 21.782], [8.889, 9.637, 16.48], [5.208, 8.008, 23.734], [5.205, 10.448, 23.789], [1.432, 9.373, 19.388], [3.453, 2.801, 21.782], [1.68, 5.579, 18.45], [3.456, 9.302, 23.364], [10.107, 1.15, 18.29], [6.953, 4.052, 23.367], [0.16, 2.923, 19.612], [5.233, 9.447, 20.009], [7.625, 3.846, 17.729], [3.456, 0.274, 21.975], [6.193, 8.87, 17.864], [8.703, 6.638, 22.265], [10.459, 8.053, 21.778], [8.728, 5.978, 16.301], [1.351, 0.987, 15.987], [10.456, 9.3, 23.366], [1.798, 1.607, 20.154], [3.457, 5.525, 21.978], [10.216, 3.032, 14.835], [5.195, 1.626, 20.091], [1.705, 6.638, 22.262], [3.217, 2.975, 15.171], [8.796, 4.08, 19.938], [8.71, 1.553, 20.201], [8.706, 8.007, 23.736], [8.705, 10.449, 23.794], [7.08, 2.98, 19.527], [5.444, 4.175, 19.614], [8.714, 9.465, 19.374], [10.456, 2.8, 21.785], [9.485, 7.848, 15.985], [10.41, 8.16, 19.718], [3.456, 2.928, 19.522], [7.056, 2.314, 15.27], [5.207, 1.389, 22.264], [3.457, 8.051, 21.78], [1.705, 5.198, 23.79], [5.205, 5.198, 23.791], [5.037, 5.684, 18.331], [1.705, 1.388, 22.266], [8.707, 2.758, 23.739], [6.947, 6.496, 18.356], [4.592, 2.112, 17.753], [8.702, 5.198, 23.793], [6.954, 5.524, 21.977], [1.606, 6.928, 20.105], [6.959, 8.053, 21.779], [1.705, 8.007, 23.733], [6.958, 0.276, 21.976], [1.706, 10.448, 23.792], [3.398, 8.449, 19.624], [10.454, 4.052, 23.368], [1.132, 1.832, 13.019], [5.109, 6.936, 20.079], [8.696, 6.921, 20.114], [8.707, 1.39, 22.268], [10.453, 5.524, 21.979], [6.731, 2.811, 11.612], [5.447, 5.05, 16.388], [5.188, 2.97, 15.938], [0.828, 10.144, 14.51], [1.639, 0.428, 17.99], [3.056, 2.356, 13.135], [1.886, 2.548, 17.964], [3.397, 4.518, 18.244], [6.957, 8.071, 15.376], [8.362, 4.049, 15.4], [2.603, 6.994, 15.487], [4.512, 7.848, 15.951], [7.675, 0.238, 15.086], [8.075, 6.898, 12.152], [1.009, 8.311, 15.648], [9.415, 8.34, 14.027], [3.517, 9.96, 18.161], [7.349, 9.263, 12.696], [5.748, 6.418, 14.796], [10.359, 7.056, 18.016]]}, "structure_after_r2SCAN": {"cell_angstrom": [10.5, 10.5, 29.0], "elements": "O O O O O O Si O O O O O Si Si O O Si O O Si O O Si Si O O O Si O Si Si O O O O O Si O O O Si O O Si Si Si O Si Si Si Si Si O O Si Si O O O O O Si O O Si O O O O O O O Hf O Hf Hf O Hf Hf Hf O Hf O O O O O O O Hf Hf O Hf Hf O O O O Hf O O O Hf O O O O Hf O O O O O Hf O O O Hf Hf Hf O Hf O O O Hf Hf O O O O O O O O O O Hf Hf O O O Hf O O O In In In In O O O Lu In O Lu O O O O O In O", "tags": "11011101000011110100001111110101011001101010001011111001111110011000000121112121222212212121211121221121211211122111211112222122112212222121112211111111111111111111", "positions_angstrom": [[8.678, 4.575, 10.724], [3.603, 6.248, 13.705], [5.738, 10.232, 6.319], [3.036, 6.847, 17.706], [1.349, 4.011, 19.691], [4.478, 1.968, 10.324], [6.43, 6.566, 7.547], [0.082, 6.188, 11.728], [1.25, 0.537, 7.432], [0.655, 1.933, 5.312], [3.642, 8.702, 6.757], [6.142, 5.999, 9.069], [4.192, 5.206, 12.567], [5.193, 6.908, 10.025], [10.068, 1.283, 9.088], [4.889, 1.622, 12.938], [0.728, 7.141, 7.948], [2.188, 1.853, 9.496], [9.621, 7.134, 5.402], [8.644, 1.46, 8.286], [10.139, 5.967, 7.706], [3.02, 0.403, 5.639], [5.778, 8.681, 15.931], [10.087, 1.928, 13.046], [6.223, 0.321, 11.075], [8.973, 2.286, 11.935], [9.903, 8.68, 11.318], [8.708, 8.283, 12.367], [0.461, 9.756, 5.206], [6.012, 9.319, 11.605], [0.999, 1.764, 8.469], [4.608, 9.028, 12.385], [2.16, 6.698, 7.296], [0.935, 7.399, 9.52], [4.663, 6.146, 11.306], [4.944, 6.432, 6.833], [1.363, 0.512, 5.816], [7.899, 2.459, 9.323], [2.438, 10.263, 13.17], [7.773, 0.113, 8.06], [3.503, 0.919, 9.602], [8.379, 9.39, 5.89], [5.58, 4.688, 13.33], [7.14, 9.61, 6.947], [4.124, 10.233, 6.696], [3.674, 7.267, 7.468], [3.22, 4.068, 12.07], [10.28, 2.947, 6.296], [0.626, 7.581, 11.076], [8.512, 0.343, 18.517], [3.041, 9.359, 11.986], [8.089, 3.074, 10.818], [8.832, 4.865, 13.365], [0.056, 8.493, 7.353], [9.87, 8.713, 5.9], [5.582, 1.765, 11.494], [9.603, 0.47, 13.629], [2.002, 8.106, 11.789], [5.675, 10.246, 15.57], [7.09, 0.884, 17.928], [1.542, 5.022, 16.034], [9.252, 5.818, 6.349], [8.962, 2.128, 6.834], [6.067, 8.235, 10.43], [9.068, 5.555, 11.962], [9.746, 4.379, 5.706], [3.961, 7.389, 9.063], [6.796, 8.162, 7.61], [7.65, 5.815, 6.755], [4.055, 0.388, 8.19], [0.745, 3.134, 7.612], [3.155, 10.174, 10.578], [4.931, 6.432, 21.893], [-0.315, 4.132, 17.678], [5.077, 0.171, 18.014], [8.442, 5.289, 18.078], [4.93, 2.548, 23.366], [6.568, 7.91, 19.301], [3.181, 3.844, 22.996], [1.41, 2.93, 15.737], [1.431, 2.548, 23.369], [6.682, 9.095, 22.994], [10.181, 0.065, 21.608], [6.681, 2.594, 21.412], [8.84, 9.489, 16.198], [4.934, 7.8, 23.364], [4.931, 10.24, 23.418], [1.197, 9.178, 19.035], [3.179, 2.593, 21.412], [1.378, 5.347, 18.141], [3.181, 9.094, 22.994], [9.869, 1.002, 17.92], [6.679, 3.844, 22.996], [-0.148, 2.736, 19.272], [4.973, 9.249, 19.614], [7.329, 3.695, 17.396], [3.181, 0.066, 21.605], [6.125, 8.827, 17.512], [8.429, 6.43, 21.894], [10.184, 7.845, 21.408], [8.463, 5.805, 16.0], [1.239, 0.792, 15.685], [10.181, 9.092, 22.995], [1.523, 1.395, 19.788], [3.182, 5.317, 21.607], [10.203, 2.827, 14.486], [4.904, 1.414, 19.71], [1.431, 6.43, 21.892], [3.105, 2.812, 14.812], [8.49, 3.888, 19.615], [8.469, 1.353, 19.833], [8.432, 7.799, 23.365], [8.431, 10.241, 23.423], [6.807, 2.762, 19.152], [5.214, 3.971, 19.316], [8.5, 9.294, 19.042], [10.182, 2.592, 21.414], [9.333, 7.648, 15.744], [10.165, 7.987, 19.371], [3.188, 2.733, 19.2], [7.085, 2.159, 14.916], [4.932, 1.181, 21.894], [3.182, 7.843, 21.41], [1.431, 4.99, 23.42], [4.931, 4.99, 23.421], [4.816, 5.439, 18.016], [1.431, 1.18, 21.896], [8.432, 2.55, 23.369], [6.675, 6.37, 17.986], [4.498, 1.983, 17.32], [8.427, 4.99, 23.422], [6.68, 5.316, 21.607], [1.36, 6.735, 19.738], [6.685, 7.845, 21.409], [1.431, 7.799, 23.363], [6.684, 0.068, 21.606], [1.432, 10.24, 23.422], [3.157, 8.251, 19.232], [10.18, 3.844, 22.998], [0.998, 1.944, 12.356], [4.82, 6.759, 19.692], [8.441, 6.734, 19.753], [8.433, 1.182, 21.897], [10.179, 5.316, 21.608], [6.6, 2.99, 11.425], [5.133, 4.826, 16.102], [5.132, 2.76, 15.428], [0.76, 9.828, 14.323], [1.404, 0.272, 17.69], [2.918, 2.186, 12.793], [1.703, 2.408, 17.635], [3.136, 4.38, 18.067], [6.98, 7.902, 15.101], [8.388, 3.852, 15.12], [2.588, 6.763, 15.432], [4.523, 7.712, 15.672], [7.689, 0.097, 14.722], [8.084, 6.87, 11.907], [0.919, 8.04, 15.436], [9.448, 8.236, 13.797], [3.286, 9.787, 17.782], [7.366, 9.235, 12.588], [5.755, 6.207, 14.66], [10.101, 6.872, 17.68]]}, "run_times": ["melt and quench of 2 cells with the learned potential PET-MAD, 64 runs (164 atoms): 2,206 to 5,253 s each on 4 vCPUs (AMD EPYC, Intel Xeon).", "r²SCAN relaxation, 128 runs (164 atoms): 121 to 874 s each on 16 vCPUs (AMD EPYC, Intel Xeon).", "HSE06 single point, 4 runs (164 atoms): 380 to 559 s each on 16 vCPUs (AMD EPYC)."]}